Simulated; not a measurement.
{"formula": "KF", "space_group": "Fm-3m", "property": "relaxed structure and ground state", "method": {"name": "r²SCAN0", "program": "dft", "in_general": "The crystal is relaxed with density functional theory in a plane-wave PAW code, using r²SCAN0, a hybrid of r²SCAN with a quarter of exact exchange, with spin. DFT starts from a learned potential's guess (PET-MAD or PET-OMat) where that lies near the starting structure, and from the starting structure too where the guess goes far. A few collinear magnetic orders are tried wherever a moment survives, and the relaxation keeps the starting symmetry unless such an order lowers it. All this is at 0 K, for perfectly ordered crystals, without zero-point energy, spin–orbit coupling, a Hubbard U or long-range dispersion forces. Here r²SCAN relaxes each crystal first and searches its magnetic orders. r²SCAN0 then relaxes it again on a coarser k-mesh, and its energy is corrected to the usual mesh by the change that r²SCAN shows between the two. In HSE06, where we tested it, that leaves an error of about 2 meV per atom in an insulator, and up to 20 in a metal. Where both functionals give a crystal no moments and a gap of over 0.15 eV, and r²SCAN shows that the coarser mesh displaces its structure, that is corrected in the same way."}, "values": {"volume_Å3_per_atom": 18.58, "density_g_per_cm3": 2.6, "formation_energy_eV_per_atom": -2.964, "band_gap_eV": 9.49, "least_direct_gap_eV": 9.49, "magnetic_order": "none"}, "structure": {"cell": {"a": 5.297}, "sites": [["K", "4a", 0, 0, 0], ["F", "4b", 0.5, 0.5, 0.5]], "relaxed_in": "r²SCAN0", "starting_structure": "a measured one from the Crystallography Open Database", "before_relaxation": {"space_group": "Fm-3m", "cell": {"a": 5.347}, "sites": [["K", "4a", 0, 0, 0], ["F", "4b", 0.5, 0.5, 0.5]]}}, "measured": ["Measured at an unlisted temperature: a = 5.347 Å (Wyckoff, Crystal Structures, volume 1, 1963; COD 9008652). The relaxed volume is 2.8% smaller."], "notes_on_the_results": {"notes": ["Relaxed KF: space group Fm-3m, 2 atoms in the primitive cell, 18.58 Å³ per atom, 2.60 g/cm³", "Neighbours: K has 6 F at 2.65 Å [KF₆ octahedron]. F has 6 K at 2.65 Å. The shortest K–K distance is 3.75 Å.", "Formation energy: −2.964 eV per atom, from bcc K (space group Im-3m) and F₂ molecules.", "Magnetism: no moments.", "r²SCAN had relaxed the crystal to 18.80 Å³ per atom.", "Band gap (r²SCAN0): 9.49 eV, direct, at Γ. On this structure r²SCAN's gap is 6.97 eV, and direct."]}, "run_times": {"this_calculation": ["r²SCAN single point, 4 runs (2 atoms): from 1 s to 2 s (both of those: 1,024 k-points) on 4 vCPUs, summing to 6 s.", "r²SCAN relaxation (2 atoms, 6×6×6 k-mesh, 3 steps): 1 s on 4 vCPUs (Intel Xeon 6975P-C).", "r²SCAN0 relaxation (2 atoms, 4×4×4 k-mesh, 3 steps): 4 s on 16 vCPUs (Intel Xeon).", "r²SCAN single point with band energies, 2 runs (2 atoms, 6×6×6 k-mesh): 1 s (bands at 2 k-points) and 2 s (bands at 68 k-points) on 4 vCPUs (Intel Xeon).", "r²SCAN0 single point with band energies (2 atoms, 5×5×5 k-mesh, bands at 2 k-points): 3 s on 16 vCPUs (Intel Xeon).", "Together these used 2.5 vCPU-minutes."]}}